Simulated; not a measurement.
{"formula": "Tl3Bi3USe8", "space_group": "R-3m", "property": "electric field gradients and quadrupole couplings", "method": {"name": "r²SCAN+rVV10", "program": "dft", "known_error": "In our tests on 74 crystals, none a known magnet or with a U, 83 quadrupole couplings lay typically 10% from the measured ones, but small ones can be far off, and in four salts with nearly degenerate d orbitals Fe's Mössbauer splittings were mostly 1.6 to 3 times too large."}, "notes": ["The gradients are for atoms at rest. Vzz is the tensor's principal value of largest size. A coupling is the size of eQVzz/h, for the isotope's tabulated quadrupole moment Q (Stone, IAEA, INDC(NDS)-0833, 2021, and for Bi arXiv:2503.19488). A site's number counts its element's sites in the structure's order. The gradients are calculated with harder PAW data than usual, which can change the gradients at elements other than Bi by about a tenth.", "Spin–orbit coupling is left out, which can move the gradients at and beside Tl, Bi and U. In our tests it moved some heavy elements' by next to nothing, and Bi's in Bi₂Se₃ by over half.", "The remaining notes are on the crystal's structure and ground state.", "A partly filled 5f shell has several states in r²SCAN, and a calculation can end in one that is up to 0.1 eV per atom above the lowest, with another gap and another ranking of the magnetic orders.", "The ground state's moments on uranium are the spins alone, without the orbital moments that spin–orbit coupling brings. The real moments on uranium, and their order, may be quite different, or they may vanish.", "r²SCAN puts the filled 5f levels of uranium too high and the empty ones too low, so the real gap may be much wider than r²SCAN's.", "The ground state's band edges weren't searched for again with spin–orbit coupling, so its gap with that may be too wide. The ground state's two gaps alone don't show whether spin–orbit coupling has inverted the bands.", "With spin–orbit coupling a gap in r²SCAN+rVV10 is usually too narrow, unless the bands are inverted, so it needn't be nearer the real one than the gap without.", "r²SCAN+rVV10 can choose the wrong magnetic order, or give one to a crystal that really has none."], "caution": "The crystal's structure or ground state is in some doubt; see the notes after the results.", "values": {"sites": {"Tl": {"Vzz_1e21_V_per_m2": -6.31, "asymmetry": 0.22}, "Bi": {"Vzz_1e21_V_per_m2": 8.12, "asymmetry": 0.43, "isotope": "209Bi", "quadrupole_coupling_size_MHz": 82.9, "highest_NQR_line_MHz": 13.6}, "U": {"Vzz_1e21_V_per_m2": null}, "Se1": {"Vzz_1e21_V_per_m2": -0.45, "asymmetry": 0.58}, "Se2": {"Vzz_1e21_V_per_m2": -18.0, "asymmetry": 0.05}}}, "structure": {"cell": {"a": 8.421, "c": 22.796}, "sites": [["Tl", "9d", 0.5, 0, 0.5], ["Bi", "9e", 0.5, 0, 0], ["U", "3a", 0, 0, 0], ["Se", "6c", 0, 0, 0.2604], ["Se", "18h", 0.1623, 0.8377, 0.0707]], "relaxed_in": "r²SCAN+rVV10", "starting_structure": "a calculated one from the Alexandria database"}, "ground_state": {"method": "r²SCAN+rVV10", "program": "dft", "energy_above_hull_meV_per_atom": 14, "magnetic_order": "antiferromagnetic", "kind_of_order_is_decided_in_this_method": false}, "notes_on_the_results": {"notes": ["In 10²¹ V/m², Vzz comes out as −11.6 (asymmetry 0.49) at U. That isn't given as a value, since the f shell may be partly filled, and this calculation can't be relied on for which of its orbitals are filled.", "By Löwdin's projections, Bi's p orbital along the axis of Vzz holds 0.74 electrons, and the two across it 0.77 each on average. These counts move charge from anions to cations, so they compare only between sites with like neighbours, and to about 0.03 electron. In our tests an imbalance of under 0.2 electron followed the gradient poorly.", "The gradients are those of the magnetic state, whose order, uneven filling of the orbitals or slight distortion can give a site a gradient or an asymmetry that the structure's symmetry forbids. Where it makes a site's atoms differ, the largest is given. Vzz runs from +7.56 to +8.12 at Bi and from −18.0 to −16.7 at Se2. An NQR line leaves out the hyperfine field of that order, which would split it.", "The remaining notes are on the crystal's structure and ground state.", "The magnetic order is undecided, since the lowest states are too close to rank with confidence.", "The gap depends on the order: in r²SCAN+rVV10 and on the same k-points, another state, with a net moment of 2.0 μB per formula unit, has a gap that is 0.08 eV narrower.", "In its magnetic order, a distortion strains the crystal by up to 0.3%, which is averaged out in the structure that is given."]}, "run_times": {"this_property": ["r²SCAN+rVV10 single point with electric field gradients (30 atoms, 50 k-points, spin-polarised, 800 eV cutoff): 11 min on 32 vCPUs (Intel Xeon).", "r²SCAN+rVV10 single point (30 atoms, 50 k-points, spin-polarised): 7.6 min on 16 vCPUs (Intel Xeon).", "Together these used 7.7 vCPU-hours."]}}